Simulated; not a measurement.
{"guest": "Pd", "face": "TiN(100)", "about": "Pd in place of Ti, from the face inwards. That bears on whether it gathers at the face of a growing film of TiN, or is buried in it.", "method": "Plane-wave PAW DFT in VASP 6.6.1, with its usual datasets at 450 eV. rev-vdW-DF2 made the structures, from the proposals of the learned potential PET-MAD. RPBE, BEEF-vdW and r²SCAN+rVV10 are single points on those, with all lengths scaled to each one's own lattice. The face is an ideal one, in a small cell with no other defect, and energies are electronic unless they say otherwise. The slab is Ti48N48, 10.6 Å thick with its lowest 32 atoms held, in a cell of 0.72 nm² by 24.1 Å. Its k-mesh is 3×3 for structures and 4×4 shifted for energies, which are extrapolated from a Gaussian smearing of 0.2 eV, and have a dipole correction. The slab's runs have no spin, and each state was tested for a magnet from one start in rev-vdW-DF2. Against rev-vdW-DF2's, lengths are +1.1% in RPBE, +0.6% in BEEF-vdW, +0.0% in r²SCAN+rVV10. The guest is counted from solid Pd, and the atom that it replaces from solid Ti, which needn't be in equilibrium with this compound.", "search": "One Ti atom was replaced in each of 3 of its planes. At each site, PET-MAD relaxed 32 starts up to 1.5 Å off the site, and DFT the lowest one or two that stayed within 2.4 Å of it and left the other atoms on theirs. Any structure in which whole planes of the film had slid was set aside, even if lower, since these values are for the unfaulted film. The guest may be lower between the atoms, on top of the face, or where a neighbour has filled the site, none of which is sought here, and nor is any barrier.", "known_errors": ["Our check against measurements, mostly quoted ones, had only lone atoms in pure metals, with no halogen and only two on a lattice site. It added the interstitials' zero-point energies. For the deepest H's energy against the enthalpy of solution in the bulk, in 14 cases (H), rev-vdW-DF2 was off by a mean 0.11 eV (24% of their mean size), and by 21% in the changes between them, which met our mark. The first figure is 42% in RPBE, 52% in BEEF-vdW and 23% in r²SCAN+rVV10. For the face's state against the deepest, beside the enthalpy of segregation, in 15 cases (C, S, Si and H), rev-vdW-DF2 was off by a mean 0.29 eV (23% of their mean size), and by 56% in the changes between them, which missed our mark. The first figure is 25% in RPBE, 25% in BEEF-vdW and 30% in r²SCAN+rVV10. Those on a lattice site were off by 0.70 eV (50%) and 0.75 eV (79%), against measurements that we had marked beforehand as weak.", "In random samples, the differences between a case's states and tops moved by a mean 0.01 eV (1% of their mean size) and at most 0.10 eV, in 174 cases, with two more k-points each way in rev-vdW-DF2. Lone atoms' formation energies then moved by a mean 0.01 eV (1% of their mean size) and at most 0.14 eV, in 171 cases. The Bader charges' grid wasn't tested.", "Our DFT code, a second code with its own datasets, differed on the energies between states and tops by a mean 0.02 eV (1% of their mean size) and at most 0.14 eV, in 122 cases, and in r²SCAN+rVV10 by a mean 0.02 eV (1% of their mean size) and at most 0.15 eV, in 122 cases. It didn't repeat the formation energies.", "On lattice sites, a larger slab moved those differences in rev-vdW-DF2 by a mean 0.11 eV (13% of their mean size) and at most 0.53 eV, in 18 cases, and the formation energies by a mean 0.09 eV (5% of their mean size) and at most 0.59 eV, in 20 cases.", "Between the atoms, a larger slab moved those differences in rev-vdW-DF2 by a mean 0.08 eV (4% of their mean size) and at most 0.37 eV, in 9 cases, and the formation energies by a mean 0.05 eV (4% of their mean size) and at most 0.20 eV, in 9 cases.", "With three times the starts, on the same potential, 1 of 119 states and 1 of 15 tops were new or over 0.05 eV lower."], "sites": [{"site_under_the_outermost_atoms_Å": 0.2, "the_guest_lies": "in the site", "formation_energy_eV": {"rev-vdW-DF2": 4.78, "RPBE": 4.39, "BEEF-vdW": 4.46, "r²SCAN+rVV10": 4.72, "range": "0.39 eV, 9% of their mean size", "signs": "agree"}, "energy_over_that_at_4.2_Å_eV": {"rev-vdW-DF2": -1.52, "RPBE": -1.52, "BEEF-vdW": -1.59, "r²SCAN+rVV10": -1.56, "range": "0.07 eV, 5% of their mean size", "signs": "agree"}, "in_rev-vdW-DF2": {"move_off_the_site_Å": 0.59, "height_over_the_clean_face's_outermost_atoms_Å": 0.42, "nearest_neighbours_Å": {"N": [2.24, 2.24, 2.24, 2.24, 2.69]}, "bader_charge_e": 0.38, "largest_move_of_a_film_atom_Å": 0.12, "it_and_its_neighbours_Å": "Pd 0.00 0.00 0.42; N -2.19 0.00 -0.02; N 0.00 -2.19 -0.02; N 0.00 2.19 -0.02; N 2.20 0.00 -0.02; N 0.00 0.00 -2.27"}}, {"site_under_the_outermost_atoms_Å": 2.2, "the_guest_lies": "in the site", "formation_energy_eV": {"rev-vdW-DF2": 5.65, "RPBE": 5.22, "BEEF-vdW": 5.38, "r²SCAN+rVV10": 5.56, "range": "0.43 eV, 8% of their mean size", "signs": "agree"}, "energy_over_that_at_4.2_Å_eV": {"rev-vdW-DF2": -0.65, "RPBE": -0.69, "BEEF-vdW": -0.67, "r²SCAN+rVV10": -0.71, "range": "0.06 eV, 9% of their mean size", "signs": "agree"}, "in_rev-vdW-DF2": {"move_off_the_site_Å": 0.62, "height_over_the_clean_face's_outermost_atoms_Å": -1.58, "nearest_neighbours_Å": {"N": [2.06, 2.27, 2.27, 2.27, 2.27], "Ti": [2.59, 2.59, 2.59, 2.59]}, "bader_charge_e": 0.17, "largest_move_of_a_film_atom_Å": 0.48, "it_and_its_neighbours_Å": "Pd 0.00 0.00 -1.58; N 0.00 0.00 0.48; N 0.00 -2.20 -2.13; N -2.20 0.00 -2.13; N 2.20 0.00 -2.13; N 0.00 2.20 -2.13; Ti 0.00 -2.13 -0.11; Ti -2.13 0.00 -0.11; Ti 2.13 0.00 -0.11; Ti 0.00 2.13 -0.11"}}, {"site_under_the_outermost_atoms_Å": 4.2, "the_guest_lies": "in the site", "formation_energy_eV": {"rev-vdW-DF2": 6.3, "RPBE": 5.91, "BEEF-vdW": 6.05, "r²SCAN+rVV10": 6.28, "range": "0.39 eV, 6% of their mean size", "signs": "agree"}, "in_rev-vdW-DF2": {"move_off_the_site_Å": 0.23, "height_over_the_clean_face's_outermost_atoms_Å": -4.47, "nearest_neighbours_Å": {"N": [2.08, 2.19, 2.19, 2.25, 2.25], "Ti": [2.83, 2.83, 2.88, 2.88, 2.94]}, "bader_charge_e": 0.37, "largest_move_of_a_film_atom_Å": 0.25, "it_and_its_neighbours_Å": "Pd 0.00 0.00 -4.47; N 0.04 -0.04 -6.55; N -2.18 -0.04 -4.23; N 0.04 2.18 -4.23; N 0.04 -2.23 -4.23; N 2.24 -0.04 -4.23; Ti -2.09 -0.03 -6.38; Ti 0.04 2.09 -6.38; Ti 0.04 -2.16 -6.37; Ti 2.16 -0.03 -6.37; Ti -2.07 2.07 -4.21"}}], "doubts": ["Some of these results are doubtful; see the notes after them."], "notes_on_the_results": {"doubts": ["The state at 2.2 Å may be a magnet, as its test with spin gave no usable energy."]}, "run_times": ["rev-vdW-DF2 single points on a crystal at several volumes in VASP, 3 runs (1 to 2 atoms): 374 to 539 s each on 16 vCPUs (AMD EPYC).", "RPBE single points on a crystal at several volumes in VASP, 3 runs (1 to 2 atoms): 25 to 63 s each on 16 vCPUs (AMD EPYC).", "BEEF-vdW single points on a crystal at several volumes in VASP, 3 runs (1 to 2 atoms): 225 to 542 s each on 16 vCPUs (AMD EPYC, Intel Xeon).", "r²SCAN+rVV10 single points on a crystal at several volumes in VASP, 3 runs (1 to 2 atoms): 84 to 160 s each on 16 vCPUs (AMD EPYC).", "a search with the learned potential PET-MAD, 4 runs (96 atoms): 50 to 120 s each on 16 vCPUs (AMD EPYC).", "rev-vdW-DF2 relaxation of a slab in VASP, with the learned potential PET-MAD choosing the steps, 5 runs (96 atoms): 2,217 to 4,685 s each on 16 vCPUs (AMD EPYC, Intel Xeon).", "rev-vdW-DF2 single point on a slab in VASP, with Bader's charges by critic2, 4 runs (96 atoms): 1,274 to 2,628 s each on 16 vCPUs (AMD EPYC, Intel Xeon).", "RPBE, BEEF-vdW and r²SCAN+rVV10 single points on a slab in VASP, 4 runs (96 atoms): 3,339 to 7,612 s each on 16 vCPUs (AMD EPYC).", "rev-vdW-DF2 test for spin in VASP, 4 runs (96 atoms): 13,386 to 19,990 s each on 16 vCPUs (AMD EPYC, Intel Xeon)."]}